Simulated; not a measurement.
{"subject": "A step of wet etching: the Si–C bond of Si(OH)₃–C≡CH, attacked in water by H₃O⁺ (hydrolysis), with 3 further water molecules", "context": "The cluster is a free molecule that stands for one site of a low-k film, as made or after a plasma, with no lattice to hold it. The etchant is met in acid baths. Clusters and etchants are crossed systematically, so this needn't be a workable etch, and one step's rate isn't a film's etch rate.", "cluster_smiles": "C#[C:2][Si:1](O)(O)O", "etchant_smiles": "[OH3+:3]", "numbered_atoms": "1 is the centre, 2 leaves it, and 3 or an atom like it attacks. Protons on N, O, S and halogens are free to move, so the names are of the starting forms.", "total_charge": 1, "method": {"search": "A learned potential (OrbMol-v2), with a correction for the solvent that we fitted to DFT, searched at random for the complexes, intermediates and saddles, with protons passing directly or by way of the other molecules. It kept only paths on which the named etchant breaks the named bond, though a water may bind the centre too, and which leave the cluster's other bonds whole. So an attack by another of the molecules, on another bond or on a capping group may be faster. Most of that search ran on a quicker network that we taught to copy the potential, which then refined the lowest. All structures are closed shells, so no path by way of radicals, or of the solid's own electrons and holes, was searched.", "structures_and_vibrations": "B3LYP-D4 in PySCF, in a C-PCM continuum of water with SMD's radii (but at least 2 Å for metals), then converged the lowest candidates, followed each saddle downhill to both its ends by relaxations in short steps, and gave the vibrations, by differences of its forces. Its basis is def2-SVP on H to F, and def2-TZVP on heavier atoms without the main groups' f functions, with diffuse functions on N, chalcogens and halogens. Every structure, vibration and energy here is from DFT or beyond. ", "energies": "Final energies are single points by PySCF, in the def2-TZVPD basis with density fitting, in SMD's continuum of water at 25 °C, with SMD18's radii for Br and I and at least 2 Å for each metal. Elements past Kr have def2's scalar-relativistic core potentials, and there is no other relativity, no spin–orbit coupling and no counterpoise correction. The second continuum is C-PCM, with 1.2 times the van der Waals radii (1.32 Å for H, and at least 2.4 Å for metals) and no surface tensions. The values in a vacuum are on the same structures. There most ions with two or more negative charges don't bind their last electrons, which only the basis holds in. CCSD(T) is a composite estimate of its basis limit in a vacuum, with ωB97M-V's solvation energy added: Hartree–Fock in quadruple zeta, MP2's correlation extrapolated from triple and quadruple zeta (both by PySCF), and Psi4's DLPNO-CCSD(T) less its local MP2 in triple zeta, with its normal cut-offs, but for a tight one on pairs and looser ones on triples. The bases are jun-cc-pV(n+d)Z for H, B to F and Al to Cl, cc-pwCVnZ for the d block, and aug-cc-pwCVnZ less its highest diffuse shell for the heavier p block, with core potentials from Cu on. The d block's outer cores and the heavier p block's d shells are correlated, and other cores are frozen. On 14 small reactions of ours, the local approximation was 0.014 eV (0.6% of their mean size) from canonical CCSD(T) on average, and at most 0.04 eV (3%), and bound every complex a little too weakly.", "charges_and_bond_orders": "Charges, Wiberg's bond orders (both in intrinsic atomic orbitals) and frontier levels are ωB97M-V's in SMD. Atoms are numbered by their lines in that point's own structure, and angles are in degrees.", "free_energies": "A free energy adds to each method's energy the zero-point and thermal terms of a rigid rotor and harmonic oscillator, with Grimme's free-rotor entropy for soft modes, at 1 mol/L. Each state is the lowest arrangement that was found for it, with no symmetry number or entropy of conformers, so values are for one bond. Changes of conformer and of hydrogen bonds, the moves of protons away from an intermediate's centre or within the reactants' and products' complexes, and a metal's uptake of water are all taken to be fast.", "barriers_and_rates": "The barrier is the largest rise in free energy along the path, from the separate reactants, their complex, or any intermediate that is reached before that rise's top. B3LYP-D4, with estimated thermal terms, judges which minima off the path are so reached. But where such a minimum seemed deep enough to raise the barrier, and its way in lay within about 30 kJ/mol of that top, ωB97M-V at 25 °C settles it for all methods. Every method's barrier is along the path that is lowest by ωB97M-V, which needn't be its own lowest. Rates are Eyring's, with no tunnelling or recrossing. The continuum is that of pure water at 25 °C at every temperature, which is a rough stand-in for a hot or concentrated bath, and its own entropy is counted in the energy. Bringing molecules together costs a gas's entropy here, so a barrier from the separate reactants probably grows too fast with temperature, by roughly 15 kJ/mol in 100 K, and these rates give no reliable activation energy."}, "known_errors": "These calculations missed their check against measurements, in every method. On 31 measured rates of molecules in water, ωB97M-V's barriers are 13 kJ/mol (17%) off on average, which is over a hundredfold in rate. It orders 49 of 53 clearly different pairs of molecules' rates rightly, but its differences are about as far off as the measured ones are large. Against 19 etch rates of Si, Ge and their compounds, each taken as one site's barrier, it's 27 kJ/mol (30%) off, and orders only 16 of 21 clear pairs rightly, so it doesn't predict selectivities. Its 22 activation energies are 30 kJ/mol (51%) too low on average. No molecule tested an oxidation, fluoride's attack on Si, or any bond of Si or Ge but Si–O, and nothing tested HfO₂, ZrO₂, a low-k film or any III–V compound but AlN. H₃O⁺ has to stay beside the bond, and one of its own few waters attacks, so its barrier is probably higher than in a bath. Water's own path also runs in such a bath, so a barrier above water's doesn't mean that this etchant slows the step. In our own tests, three new searches in place of the one, with an earlier and less thorough way of following them up, moved 102 barriers by 4 kJ/mol (6%) on average, 13 of them by over 10, and by at most 26. Converging and vibrating the structures again in a triple-zeta basis on every atom moved 21 smaller cases' barriers by 1.2 kJ/mol (1.4%) on average, and by at most 4. The forces leave out the grid's response. Adding it, on a finer grid, moved 34 structures' free energies by 0.3 kJ/mol on average (0.4% of a typical barrier), and by at most 3.", "separate_reactants": {"about": "The zero of every level is the cluster alone at 1 mol/L, and the etchant together with its waters at 1 mol/L, each in the continuum.", "cluster": {"centre": "Si3", "centre's_charge": 1.88, "centre's_neighbours": [{"atoms": "Si3–C2", "group": "C(C), which leaves", "length_ang": 1.821, "bond_order": 0.73, "charge": -0.52}, {"atoms": "Si3–O4", "group": "OH", "length_ang": 1.633, "bond_order": 0.76, "charge": -0.91, "hydrogen_bonds_accepted": 0, "angle_from_the_leaving_atom": 111}, {"atoms": "Si3–O5", "group": "OH", "length_ang": 1.633, "bond_order": 0.76, "charge": -0.91, "hydrogen_bonds_accepted": 0, "angle_from_the_leaving_atom": 111}, {"atoms": "Si3–O6", "group": "OH", "length_ang": 1.633, "bond_order": 0.76, "charge": -0.91, "hydrogen_bonds_accepted": 0, "angle_from_the_leaving_atom": 111}], "highest_filled_eV": -10.763, "lowest_empty_eV": 0.729}, "etchant_with_its_waters": {"molecules": "H₃O⁺ + 3 H₂O", "highest_filled_eV": -12.24, "imaginary_modes_counted_as_real_per_cm": ["30i"]}}, "mechanism": "associative: the centre takes a new group, and the bond breaks afterwards", "lowest_path_found": [{"point": "the reactants' complex", "molecules": "SiC₂H₄O₃ + H₃O⁺ + 3 H₂O", "free_energy_at_25_C_kJ_per_mol": {"ωB97M-V": 31.5, "PBE0-D3(BJ)": 24.7, "r²SCAN-D4": 25.4, "LC-ωPBE-D3(BJ)": 32.7, "CCSD(T)": 33.4, "ωB97M-V in C-PCM": 30.4}, "energy_without_thermal_terms_by_ωB97M-V_kJ_per_mol": -39.2, "centre": "Si3", "centre's_charge": 1.86, "centre's_neighbours": [{"atoms": "Si3–C2", "group": "C(C), which leaves", "length_ang": 1.816, "bond_order": 0.76, "charge": -0.51}, {"atoms": "Si3–O4", "group": "OH", "length_ang": 1.647, "bond_order": 0.72, "charge": -0.88, "hydrogen_bonds_accepted": 1, "angle_from_the_leaving_atom": 110}, {"atoms": "Si3–O5", "group": "OH", "length_ang": 1.616, "bond_order": 0.82, "charge": -0.92, "hydrogen_bonds_accepted": 0, "angle_from_the_leaving_atom": 108}, {"atoms": "Si3–O6", "group": "OH", "length_ang": 1.644, "bond_order": 0.72, "charge": -0.88, "hydrogen_bonds_accepted": 1, "angle_from_the_leaving_atom": 111}]}, {"point": "saddle 1", "what": "Between the two ends of its descents, Si3–O7 forms.", "unstable_mode_per_cm": "111i", "that_mode_mostly_changes": ["Si3–O7"], "free_energy_at_25_C_kJ_per_mol": {"ωB97M-V": 78.3, "PBE0-D3(BJ)": 82.9, "r²SCAN-D4": 78.9, "LC-ωPBE-D3(BJ)": 84.6, "CCSD(T)": 83.7, "ωB97M-V in C-PCM": 86.7}, "energy_without_thermal_terms_by_ωB97M-V_kJ_per_mol": 1.7, "centre": "Si3", "centre's_charge": 1.82, "centre's_neighbours": [{"atoms": "Si3–C2", "group": "C(C), which leaves", "length_ang": 1.827, "bond_order": 0.74, "charge": -0.49}, {"atoms": "Si3–O4", "group": "OH", "length_ang": 1.676, "bond_order": 0.67, "charge": -0.84, "hydrogen_bonds_accepted": 1, "angle_from_the_leaving_atom": 114}, {"atoms": "Si3–O5", "group": "OH", "length_ang": 1.646, "bond_order": 0.75, "charge": -0.9, "hydrogen_bonds_accepted": 0, "angle_from_the_leaving_atom": 120}, {"atoms": "Si3–O6", "group": "OH", "length_ang": 1.68, "bond_order": 0.69, "charge": -0.93, "hydrogen_bonds_accepted": 0, "angle_from_the_leaving_atom": 102}, {"atoms": "Si3–O7", "group": "OH₂", "length_ang": 2.27, "bond_order": 0.21, "charge": -0.73, "hydrogen_bonds_accepted": 0, "angle_from_the_leaving_atom": 80}]}, {"point": "intermediate 1", "what": "an adduct", "molecules": "SiC₂H₆O₄ + H₃O⁺ + 2 H₂O", "free_energy_at_25_C_kJ_per_mol": {"ωB97M-V": 73.6, "PBE0-D3(BJ)": 76.5, "r²SCAN-D4": 72.7, "LC-ωPBE-D3(BJ)": 78.0, "CCSD(T)": 78.7, "ωB97M-V in C-PCM": 87.0}, "energy_without_thermal_terms_by_ωB97M-V_kJ_per_mol": -10.9, "centre": "Si3", "centre's_charge": 1.78, "centre's_neighbours": [{"atoms": "Si3–C2", "group": "C(C), which leaves", "length_ang": 1.896, "bond_order": 0.69, "charge": -0.47}, {"atoms": "Si3–O4", "group": "OH₂", "length_ang": 1.953, "bond_order": 0.35, "charge": -0.69, "hydrogen_bonds_accepted": 0, "angle_from_the_leaving_atom": 179}, {"atoms": "Si3–O5", "group": "OH", "length_ang": 1.698, "bond_order": 0.64, "charge": -0.84, "hydrogen_bonds_accepted": 1, "angle_from_the_leaving_atom": 95}, {"atoms": "Si3–O6", "group": "OH", "length_ang": 1.665, "bond_order": 0.72, "charge": -0.91, "hydrogen_bonds_accepted": 0, "angle_from_the_leaving_atom": 97}, {"atoms": "Si3–O7", "group": "OH", "length_ang": 1.665, "bond_order": 0.72, "charge": -0.91, "hydrogen_bonds_accepted": 0, "angle_from_the_leaving_atom": 97}]}, {"point": "saddle 2", "what": "Between the two ends of its descents, Si3–C2 breaks, H16 moves from O7 to C2, H19 moves from O8 to O10 and H21 moves from O9 to O7.", "unstable_mode_per_cm": "1082i", "that_mode_mostly_changes": ["O7–H16", "C2–H16"], "free_energy_at_25_C_kJ_per_mol": {"ωB97M-V": 149.5, "PBE0-D3(BJ)": 143.5, "r²SCAN-D4": 127.8, "LC-ωPBE-D3(BJ)": 155.7, "CCSD(T)": 161.9, "ωB97M-V in C-PCM": 155.5}, "energy_without_thermal_terms_by_ωB97M-V_kJ_per_mol": 83.6, "centre": "Si3", "centre's_charge": 1.85, "centre's_neighbours": [{"atoms": "Si3–C2", "group": "CH(C), which leaves", "length_ang": 2.174, "bond_order": 0.37, "charge": -0.5}, {"atoms": "Si3–O4", "group": "OH", "length_ang": 1.646, "bond_order": 0.75, "charge": -0.9, "hydrogen_bonds_accepted": 0, "angle_from_the_leaving_atom": 90}, {"atoms": "Si3–O5", "group": "OH", "length_ang": 1.663, "bond_order": 0.71, "charge": -0.88, "hydrogen_bonds_accepted": 1, "angle_from_the_leaving_atom": 88}, {"atoms": "Si3–O6", "group": "OH", "length_ang": 1.639, "bond_order": 0.76, "charge": -0.89, "hydrogen_bonds_accepted": 0, "angle_from_the_leaving_atom": 95}, {"atoms": "Si3–O8", "group": "OH₂", "length_ang": 1.835, "bond_order": 0.43, "charge": -0.7, "hydrogen_bonds_accepted": 0, "angle_from_the_leaving_atom": 174}], "other_changing_bonds": [{"atoms": "C2–H16", "length_ang": 1.331, "bond_order": 0.45}, {"atoms": "O7–H16", "length_ang": 1.273, "bond_order": 0.36}, {"atoms": "O8–H19", "length_ang": 1.039, "bond_order": 0.62}, {"atoms": "O10–H19", "length_ang": 1.508, "bond_order": 0.2}]}, {"point": "the products' complex", "molecules": "SiH₄O₄ + C₂H₂ + H₃O⁺ + 2 H₂O", "energy_without_thermal_terms_by_ωB97M-V_kJ_per_mol": -88.3, "centre": "Si3", "centre's_charge": 1.96, "centre's_neighbours": [{"atoms": "Si3–C2", "group": "CH(C), which leaves", "length_ang": 3.886, "bond_order": 0, "charge": -0.23}, {"atoms": "Si3–O4", "group": "OH", "length_ang": 1.657, "bond_order": 0.68, "charge": -0.87, "hydrogen_bonds_accepted": 1}, {"atoms": "Si3–O5", "group": "OH", "length_ang": 1.633, "bond_order": 0.76, "charge": -0.91, "hydrogen_bonds_accepted": 0}, {"atoms": "Si3–O6", "group": "OH", "length_ang": 1.629, "bond_order": 0.76, "charge": -0.91, "hydrogen_bonds_accepted": 0}, {"atoms": "Si3–O7", "group": "OH", "length_ang": 1.621, "bond_order": 0.78, "charge": -0.93, "hydrogen_bonds_accepted": 0}]}], "barrier": {"range_over_the_methods_kJ_per_mol": 34.1, "that_range_as_percent_of_ωB97M-V's_barrier": 23, "by_ωB97M-V_it_runs": "from the separate reactants to saddle 2", "its_parts_by_ωB97M-V_kJ_per_mol": {"energy_in_a_vacuum": 42.3, "the_continuum": 41.3, "zero_point_energy": 5.5, "thermal_enthalpy": -6.5, "minus_T_times_entropy": 66.9}, "the_same_rise_by_the_structures'_B3LYP-D4_kJ_per_mol": 164.2}, "rates": [{"celsius": 25, "barrier_by_ωB97M-V_kJ_per_mol": 149.5, "log10_of_the_rate_per_second_with_1_mol_per_L_of_etchant": {"ωB97M-V": -13.4, "PBE0-D3(BJ)": -12.3, "r²SCAN-D4": -9.6, "LC-ωPBE-D3(BJ)": -14.5, "CCSD(T)": -15.6, "ωB97M-V in C-PCM": -14.4}, "log10_of_the_dilute_rate_constant_from_the_separate_reactants_by_ωB97M-V_L_per_mol_s": -13.4}, {"celsius": 80, "barrier_by_ωB97M-V_kJ_per_mol": 161.3, "log10_of_the_rate_per_second_with_1_mol_per_L_of_etchant": {"ωB97M-V": -11.0, "PBE0-D3(BJ)": -10.1, "r²SCAN-D4": -7.8, "LC-ωPBE-D3(BJ)": -11.9, "CCSD(T)": -12.8, "ωB97M-V in C-PCM": -11.9}}, {"celsius": 160, "barrier_by_ωB97M-V_kJ_per_mol": 178.3, "log10_of_the_rate_per_second_with_1_mol_per_L_of_etchant": {"ωB97M-V": -8.5, "PBE0-D3(BJ)": -7.8, "r²SCAN-D4": -5.9, "LC-ωPBE-D3(BJ)": -9.3, "CCSD(T)": -10.0, "ωB97M-V in C-PCM": -9.3}}], "another_path": {"mechanism": "associative: the centre takes a new group, and the bond breaks afterwards", "points": ["the reactants' complex", {"point": "saddle 3", "what": "Between the two ends of its descents, Si3–O8 forms and H15 moves from O7 to O6.", "unstable_mode_per_cm": "502i", "that_mode_mostly_changes": ["O6–H15", "O7–H15"], "free_energy_at_25_C_kJ_per_mol": {"ωB97M-V": 70.7, "PBE0-D3(BJ)": 69.4, "r²SCAN-D4": 65.5, "LC-ωPBE-D3(BJ)": 70.0, "CCSD(T)": 76.4, "ωB97M-V in C-PCM": 73.1}, "energy_without_thermal_terms_by_ωB97M-V_kJ_per_mol": 6.0, "centre": "Si3", "centre's_charge": 1.8, "centre's_neighbours": [{"atoms": "Si3–C2", "group": "C(C), which leaves", "length_ang": 1.83, "bond_order": 0.74, "charge": -0.49}, {"atoms": "Si3–O4", "group": "OH", "length_ang": 1.66, "bond_order": 0.72, "charge": -0.87, "hydrogen_bonds_accepted": 1, "angle_from_the_leaving_atom": 118}, {"atoms": "Si3–O5", "group": "OH", "length_ang": 1.649, "bond_order": 0.76, "charge": -0.9, "hydrogen_bonds_accepted": 0, "angle_from_the_leaving_atom": 121}, {"atoms": "Si3–O6", "group": "OH", "length_ang": 1.767, "bond_order": 0.52, "charge": -0.77, "hydrogen_bonds_accepted": 1, "angle_from_the_leaving_atom": 93}, {"atoms": "Si3–O8", "group": "OH₂", "length_ang": 2.014, "bond_order": 0.34, "charge": -0.71, "hydrogen_bonds_accepted": 0, "angle_from_the_leaving_atom": 86}], "other_changing_bonds": [{"atoms": "O6–H15", "length_ang": 1.216, "bond_order": 0.41}, {"atoms": "O7–H15", "length_ang": 1.198, "bond_order": 0.43}]}, {"point": "intermediate 2", "what": "an adduct", "molecules": "SiC₂H₇O₄⁺ + 3 H₂O", "free_energy_at_25_C_kJ_per_mol": {"ωB97M-V": 58.9, "PBE0-D3(BJ)": 62.4, "r²SCAN-D4": 59.9, "LC-ωPBE-D3(BJ)": 61.1, "CCSD(T)": 62.3, "ωB97M-V in C-PCM": 56.2}, "energy_without_thermal_terms_by_ωB97M-V_kJ_per_mol": -3.4, "centre": "Si3", "centre's_charge": 1.81, "centre's_neighbours": [{"atoms": "Si3–C2", "group": "C(C), which leaves", "length_ang": 1.828, "bond_order": 0.73, "charge": -0.5}, {"atoms": "Si3–O4", "group": "OH", "length_ang": 1.632, "bond_order": 0.78, "charge": -0.91, "hydrogen_bonds_accepted": 0, "angle_from_the_leaving_atom": 118}, {"atoms": "Si3–O5", "group": "OH₂", "length_ang": 2.09, "bond_order": 0.3, "charge": -0.7, "hydrogen_bonds_accepted": 0, "angle_from_the_leaving_atom": 87}, {"atoms": "Si3–O6", "group": "OH", "length_ang": 1.642, "bond_order": 0.76, "charge": -0.9, "hydrogen_bonds_accepted": 0, "angle_from_the_leaving_atom": 117}, {"atoms": "Si3–O8", "group": "OH₂", "length_ang": 1.784, "bond_order": 0.48, "charge": -0.72, "hydrogen_bonds_accepted": 0, "angle_from_the_leaving_atom": 97}], "imaginary_modes_counted_as_real_per_cm": ["52i"]}, {"point": "saddle 4", "what": "Between the two ends of its descents, Si3–C2 breaks, H15 moves from O4 to O7, H16 moves from O7 to C2 and H19 moves from O8 to O10.", "unstable_mode_per_cm": "967i", "that_mode_mostly_changes": ["O7–H16", "C2–H16"], "free_energy_at_25_C_kJ_per_mol": {"ωB97M-V": 153.0, "PBE0-D3(BJ)": 145.0, "r²SCAN-D4": 130.9, "LC-ωPBE-D3(BJ)": 157.9, "CCSD(T)": 164.6, "ωB97M-V in C-PCM": 154.4}, "energy_without_thermal_terms_by_ωB97M-V_kJ_per_mol": 93.8, "centre": "Si3", "centre's_charge": 1.85, "centre's_neighbours": [{"atoms": "Si3–C2", "group": "CH(C), which leaves", "length_ang": 2.16, "bond_order": 0.39, "charge": -0.5}, {"atoms": "Si3–O4", "group": "OH", "length_ang": 1.651, "bond_order": 0.73, "charge": -0.9, "hydrogen_bonds_accepted": 1, "angle_from_the_leaving_atom": 91}, {"atoms": "Si3–O5", "group": "OH", "length_ang": 1.65, "bond_order": 0.74, "charge": -0.9, "hydrogen_bonds_accepted": 0, "angle_from_the_leaving_atom": 90}, {"atoms": "Si3–O6", "group": "OH", "length_ang": 1.65, "bond_order": 0.74, "charge": -0.9, "hydrogen_bonds_accepted": 0, "angle_from_the_leaving_atom": 89}, {"atoms": "Si3–O8", "group": "OH₂", "length_ang": 1.844, "bond_order": 0.43, "charge": -0.7, "hydrogen_bonds_accepted": 0, "angle_from_the_leaving_atom": 173}], "other_changing_bonds": [{"atoms": "C2–H16", "length_ang": 1.319, "bond_order": 0.45}, {"atoms": "O7–H16", "length_ang": 1.273, "bond_order": 0.36}, {"atoms": "O8–H19", "length_ang": 1.039, "bond_order": 0.62}, {"atoms": "O10–H19", "length_ang": 1.49, "bond_order": 0.21}]}, "the products' complex"], "barrier_at_25_C_kJ_per_mol": {"ωB97M-V": 153.0, "PBE0-D3(BJ)": 145.0, "r²SCAN-D4": 130.9, "LC-ωPBE-D3(BJ)": 157.9, "CCSD(T)": 164.6, "ωB97M-V in C-PCM": 154.4}}, "net_reaction": {"about": "That bond's reaction with the neutral reagent, between separate molecules in the continuum with no explicit water, each at 1 mol/L but for water, which is pure. Against eight measured equilibria, ωB97M-V's net reactions are 28 kJ/mol (109%) too favourable for the four in which HF replaces a borate's OH, and 6 (47%) off on average for the rest.", "smiles": "C#C[Si](O)(O)O + O >> C#C + O[Si](O)(O)O", "free_energy_at_25_C_kJ_per_mol": {"ωB97M-V": -68.8, "PBE0-D3(BJ)": -60.9, "r²SCAN-D4": -66.5, "LC-ωPBE-D3(BJ)": -66.7, "CCSD(T)": -66.9, "ωB97M-V in C-PCM": -72.9}, "energy_without_thermal_terms_by_ωB97M-V_kJ_per_mol": -62.6}, "other_saddles_or_held_points": {"about": "These are the structures' own B3LYP-D4 energies, with no thermal terms, above the reactants' complex. None is on the paths above.", "list": [{"between": ["the reactants' complex", "the products' complex"], "is_a_saddle": true, "energy_kJ_per_mol": 158.9, "changing_bonds_ang": ["C–Si 2.08", "C–H 1.29", "Si–O 1.90", "O–H 1.32", "O–H 1.03", "O–H 1.52"]}]}, "starts_in_the_search": 6430, "series": ["Si(OH)₃ bound to an organic group, in which what changes is the group that leaves", "Si(OH)₃–C≡CH with each etchant"], "structures_ang": {"the separate cluster": ["C 1.731 1.353 0.964", "C 0.851 0.666 0.475", "Si -0.462 -0.362 -0.255", "O -1.790 0.532 -0.579", "O 0.041 -1.044 -1.651", "O -0.898 -1.560 0.766", "H 2.510 1.961 1.398", "H -1.710 1.332 -1.121", "H 0.880 -1.531 -1.673", "H -1.154 -1.346 1.676"], "the reactants' complex": ["C -1.291 -4.006 1.963", "C -0.950 -2.950 1.458", "Si -0.408 -1.381 0.723", "O 1.114 -1.531 0.111", "O -1.511 -0.945 -0.374", "O -0.307 -0.201 1.864", "O 2.617 0.737 -0.412", "O -0.508 2.487 1.303", "O 0.685 2.312 -0.939", "O -0.974 0.843 -2.358", "H -1.595 -4.940 2.409", "H 1.319 -2.260 -0.497", "H -1.312 -0.292 -1.092", "H 0.312 -0.305 2.605", "H 3.215 0.587 -1.161", "H 2.174 -0.128 -0.246", "H 1.495 1.696 -0.754", "H -0.534 1.539 1.576", "H -1.435 2.762 1.223", "H 0.186 2.431 -0.039", "H 0.062 1.795 -1.540", "H -1.764 1.315 -2.671", "H -0.587 0.435 -3.151"], "saddle 1": ["C -0.688 -3.239 -1.126", "C 0.097 -2.315 -1.003", "Si 1.289 -0.936 -0.882", "O 0.637 0.557 -1.278", "O 2.452 -0.963 0.283", "O 2.274 -1.208 -2.215", "O 0.086 -0.588 1.012", "O -2.613 0.224 0.535", "O 0.496 2.021 2.146", "O -0.936 2.133 -0.022", "H -1.382 -4.058 -1.234", "H 0.973 0.922 -2.113", "H 3.347 -1.107 -0.062", "H 1.843 -1.406 -3.059", "H 0.354 0.215 1.504", "H 1.358 2.466 2.114", "H -0.876 -0.478 0.865", "H -3.135 -0.124 -0.207", "H -3.239 0.321 1.272", "H -0.434 2.248 0.853", "H 0.111 2.259 3.005", "H -1.709 1.512 0.190", "H -0.305 1.545 -0.580"], "intermediate 1": ["C 1.651 -1.711 -3.617", "C 1.055 -1.082 -2.756", "Si 0.123 -0.100 -1.429", "O -0.849 0.920 -0.076", "O 0.868 -0.878 -0.117", "O 0.700 1.405 -1.848", "O -1.409 -0.604 -1.845", "O -2.148 -0.562 1.853", "O 0.428 -0.494 2.344", "O 0.640 2.090 1.920", "H 2.176 -2.266 -4.377", "H -0.300 1.473 0.534", "H 1.517 -1.557 -0.357", "H 1.340 1.393 -2.574", "H 0.676 -0.721 1.362", "H -2.788 -0.125 2.438", "H -1.428 -1.245 -2.570", "H -1.449 0.398 0.511", "H -2.541 -1.421 1.627", "H 0.581 0.502 2.387", "H -0.576 -0.598 2.350", "H 0.208 2.739 2.500", "H 1.526 2.445 1.740"], "saddle 2": ["C 0.569 1.999 -2.707", "C 0.199 1.218 -1.831", "Si 0.582 1.026 0.300", "O -1.036 1.107 0.590", "O 1.342 -0.420 -0.011", "O 1.514 2.371 0.398", "O -1.378 -0.851 -1.920", "O 0.781 0.736 2.101", "O -0.717 -2.277 0.260", "O -0.627 -1.227 2.899", "H 0.903 2.696 -3.464", "H -1.630 1.269 -0.156", "H 1.595 -0.588 -0.932", "H 1.720 2.840 -0.422", "H -1.161 -1.344 -2.731", "H -0.587 0.144 -1.862", "H 0.198 -1.923 0.232", "H 1.690 0.631 2.430", "H 0.211 -0.044 2.482", "H -0.636 -3.238 0.155", "H -1.205 -1.472 -1.150", "H -1.479 -0.941 3.268", "H -0.847 -1.713 2.072"], "the products' complex": ["C -1.410 -2.281 -1.398", "C -1.173 -2.643 -0.265", "Si 1.940 -0.343 -0.612", "O 0.866 0.733 -1.274", "O 3.478 0.134 -0.880", "O 1.899 -1.803 -1.333", "O 1.520 -0.478 0.947", "O -2.907 0.165 0.309", "O 0.396 1.623 2.342", "O -1.010 1.848 0.155", "H -1.622 -1.963 -2.407", "H 1.000 1.050 -2.181", "H 3.772 0.993 -0.542", "H 1.054 -2.283 -1.306", "H 1.174 0.285 1.467", "H 0.961 2.379 2.575", "H -0.961 -2.967 0.742", "H -2.560 -0.683 -0.027", "H -3.668 0.373 -0.258", "H -0.551 1.848 1.057", "H -0.067 1.379 3.161", "H -1.803 1.183 0.206", "H -0.328 1.451 -0.478"], "saddle 3": ["C 0.935 1.743 -2.475", "C 0.861 1.010 -1.505", "Si 0.744 -0.079 -0.039", "O -0.769 -0.505 0.498", "O 2.079 -0.811 0.594", "O 0.895 1.271 1.091", "O -0.700 3.082 1.119", "O 0.559 -1.591 -1.356", "O 0.472 -4.015 -0.398", "O -2.690 1.417 1.152", "H 1.000 2.393 -3.334", "H -1.214 -1.233 0.040", "H 2.346 -1.666 0.228", "H 1.158 1.048 2.000", "H 0.123 2.210 1.121", "H 1.163 -1.585 -2.117", "H -3.324 1.496 0.422", "H 0.525 -2.541 -1.002", "H -2.103 0.664 0.907", "H -1.575 2.571 1.157", "H 0.500 -4.002 0.573", "H -0.630 3.600 1.939", "H -0.354 -4.477 -0.617"], "intermediate 2": ["C -2.353 -0.150 1.347", "C -1.412 -0.154 0.573", "Si 0.006 -0.130 -0.580", "O 1.434 -0.718 -0.050", "O -0.516 -2.085 -1.103", "O -0.303 0.251 -2.146", "O 1.327 -3.476 0.226", "O 0.516 1.548 -0.251", "O -1.008 3.495 -0.961", "O 1.521 2.156 2.037", "H -3.186 -0.148 2.033", "H 1.548 -1.682 0.096", "H -1.454 -2.319 -1.009", "H -0.622 -0.464 -2.715", "H 1.156 -3.872 1.096", "H 1.922 -4.090 -0.232", "H 0.010 -2.791 -0.641", "H 0.919 1.770 0.661", "H -0.091 2.314 -0.546", "H -1.944 3.275 -0.827", "H -0.931 3.692 -1.909", "H 2.432 1.834 2.136", "H 1.029 1.742 2.765"], "saddle 4": ["C 2.004 0.194 -3.084", "C 1.050 0.135 -2.306", "Si 0.860 -0.480 -0.245", "O -0.747 -0.100 -0.243", "O 1.920 0.702 0.204", "O 1.299 -2.008 -0.685", "O -1.455 0.707 -2.596", "O 0.906 -1.065 1.503", "O -2.349 0.097 1.960", "O -0.011 0.410 3.338", "H 2.848 0.243 -3.758", "H -1.280 -0.103 0.591", "H 2.183 1.325 -0.489", "H 1.423 -2.165 -1.632", "H -1.578 0.512 -1.627", "H -0.209 0.455 -2.532", "H -2.852 -0.693 2.217", "H 0.575 -1.962 1.677", "H 0.588 -0.443 2.273", "H -3.016 0.792 1.833", "H -1.555 1.670 -2.703", "H 0.331 1.318 3.314", "H -0.934 0.459 2.992"]}, "run_times": ["search by a learned potential (OrbMol-v2) plus a model of solvation, 2 runs (13 to 23 atoms): 310 to 2,327 s each on 16 vCPUs (AMD EPYC).", "convergence of saddles, with the descents to their ends, by B3LYP-D4 in C-PCM water, in PySCF, 5 runs (23 atoms): 379 to 1,104 s each on 8 vCPUs (AMD EPYC, Intel Xeon).", "relaxation of the lowest candidates by B3LYP-D4 in C-PCM water, in PySCF, 4 runs (23 atoms): 234 to 376 s each on 8 vCPUs (AMD EPYC).", "vibrations by B3LYP-D4 in C-PCM water, in PySCF, 8 runs (23 atoms): 315 to 642 s each on 16 vCPUs (AMD EPYC).", "def2-TZVPD single points in PySCF, in four functionals in SMD water, and in ωB97M-V also in C-PCM and a vacuum, 14 runs (3 to 23 atoms): 18 to 841 s each on 4 vCPUs (AMD EPYC, Intel Xeon).", "search by a learned potential (OrbMol-v2) plus a model of solvation, 4 runs (3 to 10 atoms): 10 to 208 s each on 4 vCPUs (AMD EPYC).", "relaxation of the lowest candidates by B3LYP-D4 in C-PCM water, in PySCF, 5 runs (3 to 13 atoms): 16 to 107 s each on 4 vCPUs (AMD EPYC).", "vibrations by B3LYP-D4 in C-PCM water, in PySCF, 5 runs (3 to 13 atoms): 7 to 149 s each on 4 vCPUs (AMD EPYC, Intel Xeon)."]}